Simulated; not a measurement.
{"formula": "Ti4V4Mo3", "space_group": "C2/m", "property": "orbital make-up of the electronic states", "method": {"name": "r²SCAN, with Löwdin's projections of the states", "program": "our DFT code", "known_error": "In our tests on 61 crystals, our DFT code and VASP agreed within 0.05 eV on a centre and 1 point on a share nine times in ten, but another choice of orbitals often changes a share by 10 to 60% of itself, and typically moves a centre by 0.1 eV, or by 0.3 for an early metal's d and 0.7 for a metal's p."}, "notes": ["Our DFT code projects the states on free atoms' orbitals, made orthogonal by Löwdin's method, and our own script averages over energy, so counts and shares are approximate.", "A shell's centre is the mean energy of the middle 80% of its filled states, over all its element's atoms, and its marks are the means around their 10% and 90% points. Its count includes its share of the bonds, so a formally empty shell has one too.", "Energies are from the Fermi level, and states are counted down to −17 eV. A shell may have gaps between its marks, so its centre is a mean and needn't be a level. Weight in a distant band can pull a mark far out, and the centre too.", "Densities of states are of both spins, and are converged to about 5%, except beside narrow peaks and in dips. Those at the Fermi level are averaged over about 0.1 eV, so beside a steep edge they take in its tail.", "The rest of the states lies in shells that aren't named, such as most elements' outer s, or in no orbital, as between the atoms. Most metals' empty p shells aren't projected on, so their neighbours' counts and shares take in part of that weight.", "The remaining notes are on the crystal's structure and ground state.", "r²SCAN can give a metal moments that are too large, or that the real one lacks, and can choose the wrong order."], "values": {"filled_shells": {"Ti 3d": {"electrons_per_atom": 2.9, "centre_eV": -1.51, "lower_mark_eV": -3.2, "upper_mark_eV": -0.3}, "V 3d": {"electrons_per_atom": 3.9, "centre_eV": -1.48, "lower_mark_eV": -3.0, "upper_mark_eV": -0.4}, "Mo 4d": {"electrons_per_atom": 5.5, "centre_eV": -2.1, "lower_mark_eV": -3.5, "upper_mark_eV": -0.7}}, "states_at_the_fermi_level_per_eV_per_atom": 1.07, "mean_states_per_eV_per_atom_in_ranges_from_the_fermi_level": {"−1.5 to 0 eV": 1.35, "−0.3 to 0 eV": 1.01, "0 to 0.3 eV": 1.15, "0 to 1.5 eV": 0.86}, "shares_at_the_fermi_level_percent": {"Ti 3d": 37, "V 3d": 36, "Mo 4d": 12, "the rest": 16}, "states_at_the_fermi_level_per_eV_per_atom_of_its_element": {"Ti 3d": 1.08, "V 3d": 1.04, "Mo 4d": 0.47}}, "structure": {"cell": {"a": 27.621, "b": 4.377, "c": 2.786, "beta": 92.19}, "sites": [["Ti", "4i", 0.0894, 0, 0.7323], ["Ti", "4i", 0.2746, 0, 0.2153], ["V", "4i", 0.1789, 0, 0.3874], ["V", "4i", 0.4559, 0, 0.685], ["Mo", "2a", 0, 0, 0], ["Mo", "4i", 0.3657, 0, 0.9132]], "relaxed_in": "r²SCAN", "starting_structure": "a calculated one from the Alexandria database"}, "ground_state": {"method": "r²SCAN", "program": "our DFT code", "energy_above_hull_meV_per_atom": 44, "magnetic_order": "antiferromagnetic"}, "notes_on_the_results": {"notes": ["Within 1.5 eV of the Fermi level the density of states, per eV and atom and averaged over about 0.1 eV, is highest (1.70) at −0.90 eV. It stays above half of that from −1.98 to +0.62 eV, which reaches beyond those 1.5 eV. Within 1.5 eV of the Fermi level it is lowest (0.53) at +0.95 eV."]}, "run_times": {"this_property": ["Our DFT code, r²SCAN single point with density of states (22 atoms, 448 k-points, 2,700-point k-mesh for the density of states, spin-polarised): 13 min on 16 vCPUs (AMD EPYC)."]}}